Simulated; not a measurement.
{"series": "On bare rutile TiO₂(110), one Ti atom takes one dmae after another", "what_changes": "their number", "about": "These values are gathered from the members' own records, and the series may have further members that aren't given here. A pair of members is compared in the methods that have both. The methods disagree on it if two put it in opposite orders, each by more than any stated margin, and it's otherwise too close to tell if one is within that margin. Signs are counted likewise. A percentage is null where the mean size is within the margin. Agreement between methods doesn't show that they're right.", "quantities": [{"quantity": "the energy to take up the last ligand from its acid, in eV", "methods_and_checks": ["A model of a step in thermal atomic layer etching. Materials and reagents are varied systematically, so this pair needn't be a known or workable etch. Each value is the energy of its equation's right side less the left, so a large positive one is a very unfavourable step. What isn't in square brackets is a gas. Each gas is the one written molecule, though some would condense or form dimers, as those of Al and Ga do strongly. Plane-wave PAW DFT, with no zero-point terms. Learned potentials proposed the structures, r²SCAN+rVV10 converged them, and any other method is a single point on those. RPBE has no dispersion term, so can put a state that dispersion binds, as it does a large adsorbed molecule, far too high. This sort missed our check against whether acetylacetone etches oxide powders continuously, a little or not at all, which tests only an order. Over 9 cases, the energy of an atom's whole removal from one flat face in r²SCAN+rVV10 put 7 of 20 like pairs (35%) in the measured order, where the mark was 75% and chance gives 50%. So these energies alone don't tell which oxides an acid etches. No other acid was tested. Split afterwards, 4 of 6 pairs of one valence were right, but only 3 of the other 14. The likely reason is that these energies lack the entropy of the gas that is used up, and so favour a metal that takes more ligands. With two or more ligands on the atom, one search alone can miss a far lower form. "], "members": [{"member": "1", "note": "[surface] + Hdmae → [Ti with 1 dmae, 1 H]. dmae is 2-dimethylaminoethoxide. Its own record lists a doubt.", "r²SCAN+rVV10": -2.29, "HSE06-D3(BJ)": -2.29, "rev-vdW-DF2": -1.93, "RPBE": -0.15, "ωB97M-V": -2.4}, {"member": "2", "note": "[Ti with 1 dmae, 1 H] + Hdmae → [Ti with 2 dmae, 2 H]. With 2 dmae, the Ti atom has moved 5.2 Å from its site, and is already partly removed. dmae is 2-dimethylaminoethoxide. By a learned potential, the surface with 2 dmae on its Ti atom and 2 H on its O atoms is metastable by about 1.6 eV. Its own record lists a doubt.", "r²SCAN+rVV10": -0.53, "HSE06-D3(BJ)": -0.47, "rev-vdW-DF2": -0.43, "RPBE": 0.79, "ωB97M-V": -0.59}, {"member": "3", "note": "[Ti with 2 dmae, 2 H] + Hdmae → [Ti with 3 dmae, 3 H]. With 2 dmae, the Ti atom has moved 5.2 Å from its site, and is already partly removed. With 3 dmae, the Ti atom has moved 5.4 Å from its site, and is already partly removed. dmae is 2-dimethylaminoethoxide. By a learned potential, the surface with 2 dmae on its Ti atom and 2 H on its O atoms is metastable by about 1.6 eV. Its own record lists a doubt.", "r²SCAN+rVV10": -1.79, "HSE06-D3(BJ)": -1.67, "rev-vdW-DF2": -1.37, "ωB97M-V": -1.9}]}]}